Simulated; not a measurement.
{"material": "amorphous SiO₂/largely crystalline HfO₂ with an oxide layer of 75% Gd and 25% In", "family": "dipole layers between amorphous silica and largely crystalline hafnia", "design": {"dopant": "Gd", "codopant": "In", "share": 25}, "added_cations_1e14_per_cm2": {"Gd": 5.44, "In": 1.81}, "method": "Learned potentials made this structure. NEP89 quenched the two films, and PET-MAD relaxed them, and then, with every mass set to 25 u, melted the middle of the stack at 5000 K, held it at 3200 K for 4.5 ps, cooled it to 1400 K in 9 ps and then to 100 K, and relaxed it. r²SCAN in VASP at 420 eV (PAW, Γ point, dipole correction) then relaxed it for up to 12 steps, towards 0.12 eV/Å. Atoms tagged 0 stayed where the potentials put them, and those tagged 2 moved as one body. A threshold shift is the vacuum step of a blank, which is the same stack with a layer of HfO₂, less this stack's. The learned potential is poor for open 4f shells, so it melted Y in place of Gd, and only the DFT relaxation tells the two apart. There Gd is trivalent, with its 4f electrons held in the core, so their levels are left out of the gap. Our DFT code has no PAW file of Eu, Gd or Yb with 4f in the core, so VASP calculated these cells. The undoped ones are our DFT code's.", "check_against_measurements": "This method missed its check: for six elements, differences between mean shifts were 0.32 V off, where 0.25 was allowed and predicting no change gives 0.44. That supports a large change's direction, and not its size. The other quantities are unchecked. Measured with Gd alone, in other stacks: about −0.35 V from a cap of unknown dose, though +0.11 V without the gate's silicon overlayer (Caraveo-Frescas et al., Applied Physics Letters, 2012). No measured shift was compared for In.", "limits": "There is no silicon channel, gate metal or fixed charge, and the layer was put at the interface by hand. The potentials have no explicit long-range electrostatics. PET-MAD's energies favour large dipoles more than r²SCAN's do, so it probably exaggerates differences between layers. The slab's free faces can set its gap. The melt's height is fixed by an assumed volume for each oxide, which the added thickness mostly repeats.", "note": "This is one small glass. Its step scatters from glass to glass by 0.6 to 1.2 V, depending on the layer, so only the mean of many is a prediction. A state's shares are of its weight inside VASP's PAW spheres, and another division would give other shares.", "zero_of_the_shifts": "The blank only adds HfO₂ to HfO₂, which should shift nothing, yet its vacuum step lies 0.26 ± 0.05 V from that of the stack with no layer, for an unknown cause. So the zero of these shifts is unsure by about that much, and those from the blank were mostly more negative than the measured ones.", "threshold_shift_of_all_cells_V": {"mean": -0.324, "standard_error": 0.075, "cells": 127, "mean_from_the_stack_with_no_layer": -0.064}, "r2SCAN": {"vacuum_step_hafnia_less_silica_eV": -1.553, "slab_gap_eV": 4.021, "highest_filled_state_shares": {"O": 0.94, "Si": 0.02, "Hf": 0.0, "Gd": 0.04, "In": 0.0}, "lowest_empty_state_shares": {"O": 0.22, "Si": 0.0, "Hf": 0.64, "Gd": 0.03, "In": 0.11}, "threshold_shift_V": 0.06, "largest_force_left_eV_per_angstrom": 0.093, "dopants": {"Gd": {"effective_coordination_number": 5.13, "oxygen_bond_angstrom": 2.26, "share_of_its_oxygens_on_Si": 0.43, "share_of_its_oxygens_on_Hf": 0.71}, "In": {"effective_coordination_number": 4.57, "oxygen_bond_angstrom": 2.127, "share_of_its_oxygens_on_Si": 0.12, "share_of_its_oxygens_on_Hf": 0.75}}, "Si_O_Si_bridges": 42, "oxygens_on_one_Si": 12, "O_O_bonds": 0}, "HSE06_on_that_structure": {"slab_gap_eV": 5.207}, "structure_from_the_learned_potentials": {"cell_angstrom": [10.5, 10.5, 29.0], "elements": "O Si Si O O Si Si O O Si O O Si O O O O O Si O O O O O O O O O Si O O Si O O O Si Si O O O Si O O O Si O O Si O O Si Si Si O Si O O O O Si O O Si Si Si O Si Si O O O O Hf Hf O Hf Hf O O O Hf Hf O O O O O O O O O O Hf O O O Hf Hf Hf O O O O O O Hf O Hf O O O O O O O O O Hf Hf Hf O O O Hf O O O Hf O O Hf Hf Hf O O Hf O O Hf O O Hf O Hf Gd O Gd Gd O O O Gd Gd In O O O Gd O In O O O O", "tags": "10001011111010010011000010101010111011110000100001011100011010100010011012111211221212221212222112122111222112121122222121111112121121222211112211111111111111111111", "positions_angstrom": [[10.243, 0.108, 9.837], [2.773, 7.508, 5.987], [5.548, 6.995, 6.791], [3.584, 1.217, 7.732], [2.786, 1.149, 10.257], [3.217, 6.475, 8.498], [10.352, 5.055, 10.511], [3.316, 5.317, 12.691], [4.773, 10.148, 9.471], [6.138, 9.823, 10.272], [8.162, 2.328, 9.432], [2.497, 7.604, 7.587], [2.552, 1.188, 11.873], [8.548, 8.969, 5.829], [0.393, 4.509, 6.566], [8.91, 0.763, 12.055], [6.854, 7.806, 7.303], [10.115, 5.268, 8.929], [4.053, 1.085, 9.261], [5.959, 8.425, 11.055], [9.142, 8.653, 8.4], [6.147, 5.694, 6.03], [2.276, 0.732, 5.6], [8.913, 0.657, 7.366], [1.29, 4.512, 11.0], [10.33, 0.14, 5.222], [0.989, 0.798, 12.092], [8.212, 4.478, 7.273], [10.216, 0.054, 11.468], [4.796, 1.503, 5.45], [9.239, 4.044, 11.122], [2.027, 4.667, 6.52], [3.03, 6.959, 10.007], [8.685, 1.603, 15.951], [5.135, 2.218, 9.715], [0.05, 9.358, 8.82], [5.35, 3.816, 9.476], [3.507, 0.206, 12.692], [6.262, 0.326, 11.599], [10.095, 9.017, 11.985], [6.69, 4.342, 6.73], [7.545, 0.778, 5.106], [4.416, 7.71, 5.835], [2.776, 3.269, 6.11], [7.412, 1.101, 12.465], [5.593, 3.934, 7.873], [2.401, 5.958, 5.552], [9.656, 5.201, 7.381], [9.346, 6.672, 6.77], [7.287, 2.664, 12.082], [8.824, 0.057, 5.834], [2.165, 4.22, 12.365], [0.51, 7.804, 11.394], [0.798, 8.295, 9.854], [1.202, 10.078, 5.927], [2.55, 5.073, 8.008], [4.798, 6.534, 8.152], [10.042, 6.449, 11.331], [4.247, 4.671, 10.169], [6.364, 1.635, 5.863], [6.755, 4.356, 10.194], [6.475, 1.238, 7.445], [7.869, 3.315, 10.706], [3.366, 1.736, 6.217], [7.773, 1.135, 8.429], [0.888, 9.844, 7.518], [4.702, 8.591, 16.539], [8.456, 7.984, 7.095], [6.737, 3.186, 5.618], [6.204, 7.52, 19.866], [7.379, 10.338, 9.373], [1.851, 8.677, 5.334], [4.659, 3.635, 19.723], [4.551, 2.19, 23.468], [7.867, 4.741, 18.052], [8.085, 3.592, 19.723], [9.733, 7.733, 16.683], [2.8, 1.042, 23.892], [7.006, 0.534, 13.918], [6.652, 4.029, 15.507], [2.798, 10.108, 22.365], [6.303, 10.106, 22.363], [6.443, 2.357, 19.753], [4.551, 3.443, 21.886], [3.3, 8.104, 15.897], [6.303, 8.734, 23.833], [9.801, 8.732, 23.844], [8.062, 8.695, 21.882], [3.196, 5.29, 15.535], [2.799, 6.294, 23.894], [6.138, 10.019, 20.214], [4.551, 0.719, 22.078], [9.798, 4.853, 22.369], [8.05, 5.971, 22.074], [6.302, 1.041, 23.891], [2.916, 9.897, 20.241], [6.494, 6.186, 18.418], [4.55, 7.441, 23.465], [7.374, 0.12, 15.92], [1.043, 8.695, 21.882], [8.053, 3.445, 21.885], [1.023, 1.771, 18.98], [2.832, 4.394, 20.21], [6.371, 4.844, 20.205], [1.05, 0.722, 22.076], [2.797, 4.854, 22.372], [4.549, 5.968, 22.079], [1.061, 3.619, 19.546], [3.057, 7.364, 19.213], [6.302, 3.483, 23.839], [7.568, 10.289, 18.112], [8.053, 0.722, 22.073], [8.656, 6.806, 15.383], [9.844, 4.48, 20.233], [1.05, 3.444, 21.889], [2.796, 8.734, 23.833], [6.3, 6.293, 23.892], [8.053, 2.189, 23.467], [6.3, 4.855, 22.368], [10.021, 0.805, 17.494], [4.552, 8.693, 21.882], [6.104, 1.458, 16.763], [4.343, 7.592, 13.313], [4.404, 8.608, 19.806], [1.175, 4.414, 13.667], [4.077, 1.937, 18.853], [0.478, 7.144, 18.164], [8.052, 7.441, 23.464], [1.49, 7.394, 12.62], [9.796, 3.481, 23.843], [5.843, 0.863, 18.621], [7.865, 8.916, 19.634], [1.047, 7.442, 23.466], [8.972, 2.456, 18.34], [9.797, 6.289, 23.894], [9.801, 10.103, 22.367], [9.8, 1.038, 23.894], [1.048, 5.97, 22.078], [8.278, 3.511, 16.426], [8.212, 7.514, 18.22], [0.808, 1.615, 16.316], [2.753, 6.772, 14.158], [2.8, 3.484, 23.844], [1.05, 2.188, 23.471], [1.104, 8.69, 19.593], [4.895, 4.753, 18.049], [2.578, 0.936, 17.553], [2.343, 6.336, 17.387], [0.885, 6.911, 15.4], [3.238, 2.488, 16.028], [2.746, 2.722, 12.373], [5.157, 9.563, 13.214], [9.969, 5.881, 14.045], [1.414, 3.538, 15.682], [9.842, 4.238, 15.519], [0.969, 9.894, 17.797], [9.645, 9.694, 20.124], [4.594, 6.518, 11.257], [1.439, 4.342, 17.738], [4.732, 3.845, 16.055], [5.41, 7.31, 17.196], [9.194, 9.629, 16.297], [4.477, 9.679, 17.849], [5.671, 9.364, 15.485]]}, "structure_after_r2SCAN": {"cell_angstrom": [10.5, 10.5, 29.0], "elements": "O Si Si O O Si Si O O Si O O Si O O O O O Si O O O O O O O O O Si O O Si O O O Si Si O O O Si O O O Si O O Si O O Si Si Si O Si O O O O Si O O Si Si Si O Si Si O O O O Hf Hf O Hf Hf O O O Hf Hf O O O O O O O O O O Hf O O O Hf Hf Hf O O O O O O Hf O Hf O O O O O O O O O Hf Hf Hf O O O Hf O O O Hf O O Hf Hf Hf O O Hf O O Hf O O Hf O Hf Gd O Gd Gd O O O Gd Gd In O O O Gd O In O O O O", "tags": "10001011111010010011000010101010111011110000100001011100011010100010011012111211221212221212222112122111222112121122222121111112121121222211112211111111111111111111", "positions_angstrom": [[10.239, 0.122, 9.809], [2.773, 7.508, 5.987], [5.548, 6.995, 6.791], [3.584, 1.217, 7.732], [2.787, 1.119, 10.253], [3.217, 6.475, 8.498], [10.326, 5.08, 10.5], [3.289, 5.358, 12.624], [4.772, 10.115, 9.414], [6.148, 9.8, 10.2], [8.14, 2.357, 9.411], [2.497, 7.604, 7.587], [2.502, 1.227, 11.857], [8.548, 8.969, 5.829], [0.393, 4.509, 6.566], [8.846, 0.796, 11.976], [6.854, 7.806, 7.303], [10.115, 5.268, 8.929], [4.05, 1.059, 9.254], [6.021, 8.409, 10.985], [9.142, 8.653, 8.4], [6.147, 5.694, 6.03], [2.276, 0.732, 5.6], [8.913, 0.657, 7.366], [1.27, 4.539, 10.927], [10.33, 0.14, 5.222], [0.922, 0.887, 12.052], [8.212, 4.478, 7.273], [10.175, 0.1, 11.436], [4.796, 1.503, 5.45], [9.186, 4.102, 11.11], [2.027, 4.667, 6.52], [3.067, 6.962, 10.012], [8.494, 1.808, 15.813], [5.14, 2.188, 9.697], [0.05, 9.358, 8.82], [5.302, 3.788, 9.456], [3.402, 0.238, 12.725], [6.213, 0.354, 11.489], [10.079, 9.056, 11.948], [6.69, 4.342, 6.73], [7.545, 0.778, 5.106], [4.416, 7.71, 5.835], [2.776, 3.269, 6.11], [7.344, 1.149, 12.351], [5.593, 3.934, 7.873], [2.401, 5.958, 5.552], [9.656, 5.201, 7.381], [9.346, 6.672, 6.77], [7.212, 2.713, 12.006], [8.824, 0.057, 5.834], [2.146, 4.268, 12.291], [0.487, 7.841, 11.347], [0.818, 8.302, 9.825], [1.202, 10.078, 5.927], [2.55, 5.073, 8.008], [4.798, 6.534, 8.152], [10.005, 6.493, 11.289], [4.158, 4.594, 10.136], [6.364, 1.635, 5.863], [6.697, 4.406, 10.157], [6.475, 1.238, 7.445], [7.831, 3.374, 10.654], [3.366, 1.736, 6.217], [7.773, 1.135, 8.429], [0.888, 9.844, 7.518], [4.57, 8.742, 16.363], [8.456, 7.984, 7.095], [6.737, 3.186, 5.618], [6.045, 7.735, 19.64], [7.406, 10.328, 9.345], [1.851, 8.677, 5.334], [4.472, 3.822, 19.481], [4.367, 2.388, 23.206], [7.722, 4.952, 17.835], [7.919, 3.8, 19.484], [9.693, 7.974, 16.508], [2.616, 1.24, 23.631], [6.914, 0.631, 13.802], [6.536, 4.23, 15.298], [2.614, 10.306, 22.103], [6.119, 10.304, 22.102], [6.275, 2.586, 19.478], [4.366, 3.641, 21.625], [3.19, 8.283, 15.674], [6.119, 8.931, 23.572], [9.617, 8.93, 23.583], [7.878, 8.893, 21.62], [3.119, 5.388, 15.398], [2.614, 6.492, 23.632], [5.948, 10.226, 19.984], [4.367, 0.917, 21.816], [9.614, 5.05, 22.108], [7.866, 6.169, 21.812], [6.118, 1.239, 23.63], [2.749, 10.085, 19.976], [6.36, 6.383, 18.224], [4.366, 7.639, 23.203], [7.211, 0.312, 15.777], [0.858, 8.893, 21.62], [7.869, 3.643, 21.623], [0.834, 1.847, 18.744], [2.625, 4.559, 19.939], [6.192, 5.054, 19.97], [0.866, 0.92, 21.814], [2.613, 5.052, 22.11], [4.365, 6.166, 21.817], [0.856, 3.7, 19.332], [2.912, 7.515, 19.051], [6.118, 3.681, 23.578], [7.4, 10.538, 17.929], [7.868, 0.92, 21.811], [8.609, 7.046, 15.23], [9.681, 4.661, 19.999], [0.865, 3.642, 21.627], [2.612, 8.932, 23.571], [6.116, 6.491, 23.63], [7.868, 2.387, 23.205], [6.116, 5.053, 22.107], [9.836, 0.972, 17.286], [4.367, 8.891, 21.62], [5.88, 1.654, 16.56], [4.353, 7.588, 13.203], [4.242, 8.79, 19.575], [1.1, 4.487, 13.541], [3.888, 2.116, 18.655], [0.301, 7.207, 18.005], [7.868, 7.639, 23.203], [1.444, 7.425, 12.569], [9.612, 3.679, 23.581], [5.645, 1.074, 18.419], [7.686, 9.133, 19.399], [0.863, 7.64, 23.204], [8.864, 2.68, 18.151], [9.613, 6.487, 23.632], [9.617, 10.301, 22.105], [9.616, 1.236, 23.632], [0.864, 6.167, 21.816], [8.149, 3.724, 16.234], [8.062, 7.738, 18.017], [0.637, 1.69, 16.072], [2.739, 6.86, 14.061], [2.616, 3.682, 23.582], [0.865, 2.386, 23.209], [0.926, 8.815, 19.375], [4.755, 4.906, 17.821], [2.412, 1.001, 17.326], [2.212, 6.387, 17.26], [0.833, 7.061, 15.291], [3.088, 2.578, 15.834], [2.72, 2.768, 12.318], [5.111, 9.588, 13.106], [9.923, 6.08, 13.883], [1.262, 3.611, 15.494], [9.708, 4.4, 15.325], [0.705, 9.938, 17.497], [9.457, 9.912, 19.887], [4.707, 6.452, 11.205], [1.242, 4.402, 17.537], [4.629, 3.884, 15.856], [5.225, 7.445, 17.028], [8.986, 9.827, 16.1], [4.323, 9.835, 17.646], [5.598, 9.49, 15.361]]}, "run_times": ["melt and quench of 2 cells with the learned potential PET-MAD, 64 runs (164 atoms): 2,525 to 8,018 s each on 4 vCPUs (AMD EPYC, Intel Xeon).", "r²SCAN relaxation in VASP, 128 runs (164 atoms): 1,011 to 12,956 s each on 16 vCPUs (AMD EPYC, Intel Xeon).", "HSE06 single point in VASP, 4 runs (164 atoms): 1,352 to 2,880 s each on 16 vCPUs (AMD EPYC)."]}